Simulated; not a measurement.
{"formula": "MoO3", "space_group": "Pnma", "property": "the electronic and static permittivities, Born charges and optical vibrations at Γ", "method": {"name": "the dielectric response, starting from the crystal as relaxed in HSEsol", "program": "our DFT code", "run_in": "HSEsol", "by_quantity": ["birefringence: HSEsol, of the electrons alone, at long wavelengths; in size", "refractive index: HSEsol, of the electrons alone, at long wavelengths"], "in_general": "Perturbation theory gives the electronic permittivity and, except in most magnets, the Born charges. Where it can't take the ground state's functional, another stands in. Harmonic vibrations give the ions' part. Against measurements, r²SCAN's electronic permittivity was typically 5% off (HSE06's 2%), at worst 31% high or 66% low, and the top frequency 3%. Across 120 crystals, r²SCAN's static permittivity was typically 4% off below 20, and 21% above. Our DFT code gives the electrons' response and force constants. A repeat uses VASP. Our own scripts take slopes where runs give only forces or Berry phases, impose symmetry and sum rules, find the modes, and apply Gonze and Lee's formulas.", "caveats": ["Our DFT code calculated the response to a field and the vibrations at Γ by perturbation theory in HSEsol, for the relaxed crystal. The force constants come from a coarser k-mesh than usual, and are corrected by the change that r²SCAN shows between the two. The field's k-mesh was a little too coarse. So the response is corrected by two thirds of the change that r²SCAN shows from that mesh to a converged one, since HSE06's electronic permittivity changed by about that share in our tests."]}, "caution": "Some of these results are doubtful; see the notes after them.", "values": {"electronic_permittivity": 4.17, "static_permittivity": 12.4, "refractive_index": 2.043, "birefringence": 0.324, "lowest_optical_vibration_at_Γ_in_cm⁻¹": 15, "highest_vibration_at_Γ_without_the_longitudinal_shift_in_cm⁻¹": 1111, "highest_vibration_at_Γ_with_the_longitudinal_shift_in_cm⁻¹": 1112}, "structure": {"cell": {"a": 15.383, "b": 3.648, "c": 3.856}, "sites": [["Mo", "4c", 0.0935, 0.25, 0.0734], ["O", "4c", 0.0796, 0.25, 0.5189], ["O", "4c", 0.2, 0.25, 0.0318], ["O", "4c", 0.4411, 0.25, 0.4987]], "relaxed_in": "HSEsol", "starting_structure": "a measured one from the Crystallography Open Database"}, "notes_on_the_results": {"notes": ["Our DFT code calculated the response to a field and the vibrations at Γ by perturbation theory in HSEsol, for the relaxed crystal. The force constants come from a coarser k-mesh than usual, and are corrected by the change that r²SCAN shows between the two. The field's k-mesh was a little too coarse. So the response is corrected by two thirds of the change that r²SCAN shows from that mesh to a converged one, since HSE06's electronic permittivity changed by about that share in our tests. Uncorrected, its mean is 4.12.", "Electronic permittivity ε∞, with the ions held: 3.37 along a, 4.67 along b and 4.49 along c, with a mean of 4.17. Well below the gap and above the vibrations, the mean gives a refractive index of 2.043, and the birefringence is 0.324. Light that passes straight through the layers has indices of 2.118 and 2.160, which differ by 0.042.", "Born charges in e, as means over directions: Mo +6.18 (principal values +4.19, +6.97 and +7.39), O1 −2.27 (principal values −5.10, −1.15 and −0.56), O2 −1.13 (principal values −2.26, −0.57 and −0.55), O3 −2.79 (principal values −5.69, −1.63 and −1.03).", "Static permittivity, with the ions free and the cell held: 4.81 along a, 22.7 along b and 9.84 along c, with a mean of 12.4. For a field straight across the layers it is 4.81. Of the 8.26 that the ions add to the mean, 3.62 comes from the vibration at 270 cm⁻¹ (kinetic energy 71% O and 29% Mo), 1.69 from that at 560 cm⁻¹ (96% O) and 0.82 from that at 804 cm⁻¹ (91% O). The lowest vibration that adds 0.1 or more is at 188 cm⁻¹ (100% O), and adds 0.69. The polar vibrations' mean frequency, weighted by what each adds and taken over inverse squares, is 312 cm⁻¹. That leaves out those under 188 cm⁻¹, which together add only 0.02.", "Optical vibrations at Γ, without the longitudinal shift, run from 15 to 1111 cm⁻¹, and number 45. The lowest one's kinetic energy is 67% Mo and 33% O, and the highest one's 85% O and 15% Mo. With the field that a long polar wave brings, the highest frequency in any direction is 1112 cm⁻¹.", "The lowest frequency is too near zero to tell whether the crystal would distort, since for such a vibration a real one under 20 cm⁻¹ can't be told from an imaginary one."], "on_the_method": {"caveats": ["The lowest frequency is too near zero to tell whether the crystal would distort, since for such a vibration a real one under 20 cm⁻¹ can't be told from an imaginary one."]}}, "run_times": {"this_calculation": ["Our DFT code, HSEsol DFPT Γ-point phonons with their ground state (16 atoms, 30 k-points): 11 min on 16 vCPUs (AMD EPYC).", "Our DFT code, r²SCAN DFPT Γ-point phonons with their ground state, 2 runs (16 atoms): 63 s (30 k-points) and 1.7 min (50 k-points) on 16 vCPUs (AMD EPYC).", "Our DFT code, HSEsol single point (16 atoms, 16 k-points): 18 s on 16 vCPUs (AMD EPYC).", "Our DFT code, HSEsol DFPT permittivity and Born charges with their ground state (16 atoms, 16 k-points): 3.7 min on 16 vCPUs (AMD EPYC).", "Our DFT code, r²SCAN DFPT permittivity and Born charges with their ground state (16 atoms, 16 k-points): 2.3 min on 4 vCPUs (Intel Xeon).", "Our DFT code, r²SCAN DFPT permittivity and Born charges with their ground state (16 atoms, 50 k-points, 144-point k-mesh for the field's response in a reduced basis): 1.7 min on 16 vCPUs (AMD EPYC).", "Together these used 5.4 vCPU-hours."]}}